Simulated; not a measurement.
{"step": "Zn(C2H5)2* → Zn(C2H5)* + C2H5*", "face": "Mo(110)", "about": "Part of a network of reactions for the thermal atomic layer deposition of Mo on itself. The slab was cut from the crystal at rev-vdW-DF2's lattice (a = 3.149 Å), and is 6.7 Å thick, with its lowest 50% of atoms held. In rev-vdW-DF2's tests of this slab with Cl, CO and an adatom, a finer k-mesh than the energies' moved an energy of adsorption by up to 0.03 eV (1.5%), a wider cell (where the site was the same) by 0.02 eV (0.8%), and more held layers by 0.02 eV (0.9%), where the percentages are of those energies' mean size. ", "method": "Plane-wave PAW DFT in our DFT code. rev-vdW-DF2 made the structures and vibrations, from starts that learned potentials proposed, and r²SCAN+rVV10, optB88-vdW and RPBE are single points on those structures. optB88-vdW is close kin to rev-vdW-DF2, so their agreement shows little, and RPBE has no dispersion, so it binds large fragments too weakly. A star marks what is adsorbed. Each fragment is alone in its cell on a clean face, where a film that grows is crowded and rough. Energies are electronic, with no zero-point energy unless they say so. The slab is Mo64, with its lowest 32 atoms held, in a cell of 1.12 nm² by 25 Å, with a dipole correction. Its k-mesh is 2×2 shifted for structures and 3×3 for energies, which are extrapolated from a Gaussian smearing of 0.2 eV. Each energy had a search for lower electronic states. rev-vdW-DF2's also tested for a magnet, and the other methods have spin only where it found one. Wavenumbers are with the slab held still, so by the reduced mass the stretch of a bond to one of its atoms is too low, by up to about half where that atom is much the lighter. Reactants and products are each at their lowest found, and apart, from runs that aren't among those timed here. For a metal complex that any cycle doses, a whole silane, H2, O2, O3 and N2O, that is only among the forms in which it lands from the gas. Free molecules and solids were relaxed in rev-vdW-DF2 too, in cells and meshes of their own, and each method has one cutoff for them and the slab. Atoms count as bonded within 1.22 times the sum of their covalent radii plus 0.1 Å, and hollows of different stacking aren't told apart.", "search": "The learned potential PET-MAD began 18 scans and 40 guesses with the bonds half made, and refined the lowest, which it also tried at 24 other places. Another learned potential climbed from 32 copies of the lowest tops. DFT tried 2 of the lowest paths, and a lower one may exist. Moves between sites and conformers are taken to be faster than the step. One calculator jumped between all these structures, which is the likely cause of any warning on its trajectory's energy.", "known_errors": ["Against 15 barriers of small molecules on Ru, Rh, Ir and NiAl, derived from measurements (three are those of functionals that match molecular beams, one of them RPBE), the mean absolute error was 0.41 eV (46% of the mean size) in rev-vdW-DF2, 0.50 (55%) in r²SCAN+rVV10, 0.35 (39%) in optB88-vdW and 0.16 (18%) in RPBE. On average rev-vdW-DF2 put the 7 from the gas 0.56 eV (77%) too low, the 5 splittings on the surface 0.29 eV (31%) too low and the 3 recombinations 0.28 eV (22%) too high. In rev-vdW-DF2, 29 differences between them of over 0.2 eV (0.87 on average) were 58% off, and 86% had the right sign. So rev-vdW-DF2 missed our pass mark (0.2 eV and 25%, with differences under 50% off and 85% right in sign). RPBE met it. Trends between faces are barely tested. No measured case had a halogen, a precursor or a large ligand, or was on Mo or a silicide.", "In all 26 whole reactions that were checked against tabulated enthalpies (of metal halides, carbonyls and RuO₄), all four methods put the way from the gaseous precursor to the film too far uphill, by a mean 1.6 to 1.9 eV a molecule (47% to 57% of the mean size). Their spread doesn't show this error, and how it's shared among the steps is unknown.", "A random 162 steps were searched again on PET-MAD alone, about three times as hard and from another seed. In rev-vdW-DF2 its top was over 0.1 eV lower (about 14% of a typical barrier) in 24, and that much higher in 11. Only 10 of the lower ones were converged saddles that lead to the products, and those were at most 0.5 eV lower.", "As a test of the program alone, VASP made r²SCAN+rVV10 single points on the same structures for 1099 steps of smaller fragments without spin. Its barriers differed from our DFT code's by a mean 0.004 eV (0.6% of their mean size), and by at most 0.03."], "outcome": "The top is a saddle that was converged on DFT's forces, with a negative curvature along its mode. DFT relaxations from its two sides gave the structures before and after it. Those could stop at 0.05 eV/Å, so either may be a shelf and no true minimum.", "top_above_the_reactants_eV": {"rev-vdW-DF2": 0.04, "r²SCAN+rVV10": 0.09, "optB88-vdW": 0.01, "RPBE": -0.08, "range": "0.17 eV, of values near zero (0.08 eV without RPBE)"}, "top_above_the_free_molecule_eV": {"rev-vdW-DF2": -1.65, "r²SCAN+rVV10": -1.93, "optB88-vdW": -1.7, "RPBE": -0.53, "range": "1.40 eV, 96% of their mean size (0.28 eV without RPBE)", "signs": "agree"}, "reaction_energy_eV": {"rev-vdW-DF2": -0.85, "r²SCAN+rVV10": -0.85, "optB88-vdW": -0.76, "RPBE": -0.85, "range": "0.09 eV, 11% of their mean size (0.09 eV without RPBE)", "signs": "agree"}, "rates": {"about": "By transition-state theory, at kT/h over the highest in free energy of the top and the two sides, with no tunnelling, diffusion or count of equivalent paths. Where two fragments meet, a constant is per site, and is to be multiplied by both coverages. The adsorbate's atoms vibrate harmonically on a rigid slab, with imaginary modes and those under 50 cm⁻¹ raised to that, which understates the entropy of what is loosely bound.", "°C": [200, 300, 400], "forward": {"rev-vdW-DF2_zero_point_change_to_the_top_eV": -0.02, "rev-vdW-DF2_prefactor_over_the_top_at_300_°C_per_s": "3.6e+12", "log10_rate_constant_per_s": {"rev-vdW-DF2": [12.4, 12.4, 12.4], "r²SCAN+rVV10": [11.8, 12.0, 12.1], "optB88-vdW": [12.6, 12.6, 12.6], "RPBE": [13.0, 13.1, 13.1], "range": [1.2, 1.1, 1.0], "range_without_RPBE": [0.8, 0.6, 0.5]}}, "backward": {"rev-vdW-DF2_zero_point_change_to_the_top_eV": 0.0, "rev-vdW-DF2_prefactor_over_the_top_at_300_°C_per_s": "9.3e+12", "log10_rate_constant_per_s": {"rev-vdW-DF2": [3.5, 5.2, 6.4], "r²SCAN+rVV10": [3.0, 4.7, 6.0], "optB88-vdW": [4.7, 6.2, 7.2], "RPBE": [4.1, 5.8, 7.1], "range": [1.7, 1.5, 1.2], "range_without_RPBE": [1.7, 1.5, 1.2]}}, "from_the_gas": {"about": "Of an ideal gas that is trapped at every collision, and then either leaves or takes this step, on 15 sites a nm².", "collisions_per_site_and_s_at_10_Pa": [7300.0, 6600.0, 6100.0], "log10_chance_per_collision": {"rev-vdW-DF2": [0.0, 0.0, 0.0], "r²SCAN+rVV10": [0.0, 0.0, 0.0], "optB88-vdW": [0.0, 0.0, 0.0], "RPBE": [-0.1, -0.3, -0.5], "range": [0.1, 0.3, 0.5], "range_without_RPBE": [0.0, 0.0, 0.0]}}}, "in_rev-vdW-DF2": {"apart": {"Zn(C2H5)2*": "Zn to 4 Mo; C to 1 Mo; H to 1 Mo", "Zn(C2H5)*": "Zn to 3 Mo", "C2H5*": "C to 3 Mo; H to 1 Mo (×3); C to 1 Mo"}, "along_the_path": {"before": {"eV_against_the_top_on_the_structures_mesh": -0.03, "parting_Zn1–C9_Å": 2.26, "bonded": "Zn to 4 Mo; C to 1 Mo; H to 1 Mo"}, "top": {"eV_against_the_top_on_the_structures_mesh": 0.0, "parting_Zn1–C9_Å": 2.63, "bonded": "Zn to 4 Mo; C to 1 Mo; H to 1 Mo"}, "after": {"eV_against_the_top_on_the_structures_mesh": -0.95, "parting_Zn1–C9_Å": 4.58, "bonded": "Zn to 3 Mo; C to 3 Mo; H to 1 Mo (×3); C to 1 Mo"}}, "at_the_top": {"bonds_to_the_slab_Å": {"Zn1–Mo(s)": [2.75, 2.78, 2.82, 3.22], "C9–Mo(s)": [2.17], "H10–Mo(s)": [2.02]}, "own_bonds_Å": {"Zn1–C2": 1.99, "C2–C5": 1.53, "C9–H10": 1.18, "C9–C12": 1.52}, "bader_charge_e": -0.39, "bader_charges_e": {"Zn1": 0.3, "C2": -0.26, "C5": 0.04, "C9": -0.36, "C12": 0.03}, "work_function_eV": {"clean": 4.84, "with_it": 4.56}, "d_band_centre_of_the_bonded_atoms_when_clean_eV": -0.21, "largest_move_of_a_slab_atom_Å": 0.28, "wavenumbers_cm-1": "14 18 45 53 64 77 103 132 141 206 215 219 231 372 482 537 593 859 887 921 940 985 989 1112 1129 1178 1207 1304 1347 1359 1397 1407 1423 1436 1443 2207 2896 2907 2928 2945 2960 2966 2973 2983 2987", "structure_Å": "Zn1 0.00 0.00 2.18; C2 -0.14 0.54 4.09; H3 0.86 0.45 4.54; H4 -0.80 -0.20 4.58; C5 -0.69 1.96 4.23; H6 -0.05 2.70 3.73; H7 -0.77 2.26 5.29; H8 -1.70 2.05 3.79; C9 2.00 -1.69 2.44; H10 2.99 -2.13 1.98; H11 2.36 -0.84 3.03; C12 1.36 -2.75 3.32; H13 1.08 -3.65 2.74; H14 2.03 -3.06 4.14; H15 0.43 -2.36 3.78; Mo(s) -0.61 -1.60 -0.01; Mo(s) -1.51 1.00 0.02; Mo(s) 2.09 -1.55 0.28; Mo(s) 1.28 1.02 -0.03"}}, "notes": ["In RPBE the top lies below the reactants or the products, so the barrier is only the rise to the higher of those."], "doubts": ["Some of these results are doubtful; see the notes after them."], "notes_on_the_results": {"doubts": ["On a rigid slab the saddle has no imaginary mode, so its lowest one is left out of the rates.", "On PET-MAD the molecule broke as it landed in 19 of 112 tries, so it probably also has a faster way to split than this one."]}, "run_times": ["a search for a fragment's poses with the learned potential PET-MAD (79 atoms): 769 s on 16 vCPUs (AMD EPYC).", "a search for a step's saddles with the learned potential PET-MAD (79 atoms): 1,329 s on 16 vCPUs (AMD EPYC).", "rev-vdW-DF2 search for a saddle and its ends in our DFT code, with the learned potential PET-MAD choosing the steps, 2 runs (79 atoms): 186 to 1,021 s each on 16 vCPUs (AMD EPYC).", "rev-vdW-DF2 relaxation of a slab in our DFT code (64 atoms): 29 s on 16 vCPUs (AMD EPYC).", "rev-vdW-DF2 single point on a slab in our DFT code, with a search for lower electronic states, 3 runs (64 to 79 atoms): 20 to 504 s each on 16 vCPUs (AMD EPYC).", "r²SCAN+rVV10 single point on a slab in our DFT code, with a search for lower electronic states, 2 runs (64 to 79 atoms): 166 to 253 s each on 16 vCPUs (AMD EPYC).", "optB88-vdW single point on a slab in our DFT code, with a search for lower electronic states, 2 runs (64 to 79 atoms): 41 to 107 s each on 16 vCPUs (AMD EPYC).", "RPBE single point on a slab in our DFT code, with a search for lower electronic states, 2 runs (64 to 79 atoms): 45 to 89 s each on 16 vCPUs (AMD EPYC).", "searches for saddles and their ends with a learned potential, and not DFT (79 atoms): 9 s on one shared H100.", "rev-vdW-DF2 force constants of an adsorbate by finite differences in our DFT code, 3 runs (79 atoms): 633 to 703 s each on 16 vCPUs (AMD EPYC)."]}